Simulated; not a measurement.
{"formula": "Ba3Ca2Sb3", "space_group": "P6_3/mcm", "property": "orbital make-up of the electronic states", "method": {"name": "r²SCAN+rVV10, with Löwdin's projections of the states", "program": "our DFT code", "known_error": "In our tests on 61 crystals, our DFT code and VASP agreed within 0.05 eV on a centre and 1 point on a share nine times in ten, but another choice of orbitals often changes a share by 10 to 60% of itself, and typically moves a centre by 0.1 eV, or by 0.3 for an early metal's d and 0.7 for a metal's p."}, "notes": ["Our DFT code projects the states on free atoms' orbitals, made orthogonal by Löwdin's method, and our own script averages over energy, so counts and shares are approximate.", "A shell's centre is the mean energy of the middle 80% of its filled states, over all its element's atoms, and its marks are the means around their 10% and 90% points. Its count includes its share of the bonds, so a formally empty shell has one too.", "Energies are from the valence-band top, and states are counted down to −17 eV. A shell may have gaps between its marks, so its centre is a mean and needn't be a level. Weight in a distant band can pull a mark far out, and the centre too.", "The shares of the highest filled and the lowest empty state are means over any states that are degenerate with them. Those within 0.3 eV can differ, since a flatter band nearby can outweigh that state.", "The rest of the states lies in shells that aren't named, such as most elements' outer s, or in no orbital, as between the atoms. Most metals' empty p shells aren't projected on, so their neighbours' counts and shares take in part of that weight.", "The empty d shells of Ba and Ca are projected on for the shares, and not for the counts.", "The d shells of Ba and Ca are wide enough to take in part of the neighbours' states, so their weight in the filled states can be too high.", "These states are calculated without spin–orbit coupling, which would split Ba 5p and Sb 5p.", "The remaining notes are on the crystal's structure and ground state.", "r²SCAN+rVV10 can choose the wrong magnetic order, or give one to a crystal that really has none."], "caution": "The crystal's structure or ground state is in some doubt; see the notes after the results.", "structure": {"cell": {"a": 9.722, "c": 7.269}, "sites": [["Ba", "6g", 0.2547, 0, 0.25], ["Ca", "4d", "1/3", "2/3", 0], ["Sb", "6g", 0.6041, 0, 0.25]], "relaxed_in": "r²SCAN+rVV10", "starting_structure": "a calculated one from the Alexandria database"}, "values": {"filled_shells": {"Ba 5p": {"electrons_per_atom": 6.0, "centre_eV": -13.92, "lower_mark_eV": -14.1, "upper_mark_eV": -13.7}, "Sb 5s": {"electrons_per_atom": 1.8, "centre_eV": -8.72, "lower_mark_eV": -9.2, "upper_mark_eV": -8.1}, "Sb 5p": {"electrons_per_atom": 4.9, "centre_eV": -1.94, "lower_mark_eV": -3.0, "upper_mark_eV": -1.0}}, "shares_within_0.3_eV_of_the_valence_band_top_percent": {"Ba 5d": 58, "Sb 5p": 19, "Ca 3d": 3, "the rest": 19}, "shares_within_0.3_eV_of_the_conduction_band_bottom_percent": {"Ba 5d": 57, "Ca 3d": 16, "Sb 5p": 3, "the rest": 24}, "shares_of_the_highest_filled_state_percent": {"Sb 5p": 87, "Ba 5d": 9, "the rest": 3}, "shares_of_the_lowest_empty_state_percent": {"Ba 5d": 58, "Ca 3d": 15, "the rest": 27}}, "ground_state": {"method": "r²SCAN+rVV10", "program": "our DFT code", "energy_above_hull_meV_per_atom": 64, "magnetic_order": "antiferromagnetic"}, "notes_on_the_results": {"notes": ["The highest energy at which Ba 5p holds most of the states is −13.67 eV, and the next band begins 4.25 eV above that.", "The remaining notes are on the crystal's structure and ground state.", "Each spin is spread over several atoms or lies between them. The spin density's absolute value adds up to 0.89 μB per formula unit, and the moments within atomic spheres, without their signs, to 0.10. The state that counts as parallel spins has a net moment of 1.00 μB per formula unit. DFT often gives a metal weak moments that the real one lacks, so this one's may not be real.", "The ground state's band edges weren't searched for again with spin–orbit coupling, so its gap with that may be too wide."]}, "run_times": {"this_property": ["Our DFT code, r²SCAN+rVV10 single point with density of states, 2 runs (32 atoms, 5×5×5 k-mesh, 7×7×7 k-mesh for the density of states, spin-polarised): 17 to 18 min each on 16 vCPUs (Intel Xeon).", "Of these, the runs added for the analysis of the shells (methods run: r²SCAN+rVV10) used 4.7 vCPU-hours.", "Of these, the runs added for the analysis of the band edges (methods run: r²SCAN+rVV10) used 4.6 vCPU-hours.", "A calculation may also rest on runs that weren't added for it."]}}